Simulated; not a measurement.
{"formula": "TaNi2Au", "space_group": "I-4m2", "property": "plasma frequency and Fermi velocity", "method": {"name": "r²SCAN", "program": "The DFT code and BoltzTraP2 26.3.1", "known_error": "In our tests on 28 metals, its plasma frequencies missed the measured ones by 13% in the median and were mostly too high, most of all in the magnets Fe and FeSn, at 1.7 and 2.6 times the measured."}, "notes": ["BoltzTraP2 interpolated the bands from 330 irreducible k-points. The sums over the Fermi surface are at 300 K, without spin–orbit coupling. The plasma frequency is Drude's, unscreened. All electrons are taken to have one mean free path λ, which isn't calculated. Correlations that make electrons heavier are left out.", "These are the figures of the magnetic order that is given, and can change much with that order."], "caution": "The crystal's structure or ground state is in some doubt; see the notes after the results.", "values": {"plasma_frequency_eV": 3.65, "rms_fermi_velocity_1e5_m_per_s": 3.19, "resistivity_times_mean_free_path_1e-16_ohm_m2": 14.2, "lowest_plasma_frequency_eV": 2.04, "highest_plasma_frequency_eV": 4.23, "resistivity_times_mean_free_path_along_best_axis_1e-16_ohm_m2": 10.9, "resistivity_times_mean_free_path_along_worst_axis_1e-16_ohm_m2": 37.0, "spin_polarisation_of_current_percent": 17}, "structure": {"cell": {"a": 3.694, "c": 8.052}, "sites": [["Ta", "2a", 0, 0, 0], ["Ni", "2b", 0, 0, 0.5], ["Ni", "2c", 0, 0.5, 0.25], ["Au", "2d", 0, 0.5, 0.75]], "relaxed_in": "r²SCAN", "starting_structure": "a calculated one from the Alexandria database"}, "ground_state": {"method": "r²SCAN", "program": "dft", "energy_above_hull_meV_per_atom": 95, "magnetic_order": "ferromagnetic", "kind_of_order_is_decided_in_this_method": false}, "notes_on_the_results": {"notes": ["The plasma frequency is 4.23 eV in the ab plane and 2.04 along c, with a root mean square of 3.65.", "The resistivity times λ is 10.9 × 10⁻¹⁶ Ω m² in the ab plane and 37.0 along c, with a harmonic mean of 14.2.", "The mean plasma frequency is 2.79 eV for the majority spin and 2.36 eV for the minority spin, which add in squares. In these sums the two spins have 0.46 and 0.22 states per eV and atom, with root-mean-square velocities of 2.97 and 3.61 × 10⁵ m/s. With one relaxation time, the current's spin polarisation is 17%, in favour of the majority spin.", "The remaining notes are on the crystal's structure and ground state.", "The magnetic order is undecided, since the lowest states are too close to rank with confidence. DFT often gives a metal weak moments that the real one lacks, so this one's may not be real."]}, "run_times": {"this_property": ["r²SCAN single point with band energies, 3 runs (4 atoms, 3,888 k-points, spin-polarised): from 14 s (bands at 153 k-points) to 19 s (bands at 320 k-points) on 16 vCPUs, summing to 50 s.", "BoltzTraP2, band interpolation and Boltzmann transport, 2 runs (4 atoms, 8 bands): 11 s (330 irreducible k-points) and 13 s (153 irreducible k-points) on 4 vCPUs (AMD EPYC).", "Together these used 15 vCPU-minutes."]}}